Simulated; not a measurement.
{"material": "perovskite SrHfO₃, as a (111) film at +2% biaxial strain", "wanted": "its permittivity, soft modes and gap, as a capacitor's dielectric", "series": ["perovskite SrMO₃, as a (111) film at +2% biaxial strain: M changes", "perovskite SrHfO₃, as a (hkl) film at +2% biaxial strain: the film's plane changes", "perovskite SrHfO₃, as a (111) film under biaxial strain: the strain changes", "perovskite AHfO₃, as a (111) film at +2% biaxial strain: A changes"], "method": "Plane-wave PAW DFT in VASP 6.6.1 (a patched build, r10), at 0 K and without spin, in a neutral periodic cell, Sr₄Hf₄O₁₂. It has a cutoff of 600 eV, mostly the GW potentials, a correction for Pulay stress, and 16 k-points, moved a quarter of a step off Γ. The learned potential PET-MAD searched for distortions from 33 shaken starts, and PBEsol relaxed its lowest 2 minima and went on from the lowest. Each functional relaxed the atoms and the lattice itself, and went on downhill wherever a vibration at Γ was unstable, alone or with a strain, whose stiffness was taken from the learned potential. So only distortions with this cell's period were tried. The film is a bulk cell with no surfaces, which can stretch and shear out of its plane. Its strain is counted from the stress-free cell's lattice in the same functional, made cubic at its own volume, and is positive in tension. Force constants are by central differences: along all 57 directions in PBEsol, and along the soft and polar ones (10 in r²SCAN+rVV10 and 12 in the LDA) in the others, with PBEsol's between the rest. Optical permittivities and Born charges are by perturbation theory, which VASP doesn't have for meta-GGAs. So each permittivity that is labelled r²SCAN+rVV10 has that functional's structure and forces, but PBEsol's optical part and Born charges on that structure. For fields of 1 MV/cm, the atoms are relaxed at fixed strain under the field's forces on their zero-field Born charges, with the symmetry that the field leaves. Gaps are on a finer mesh through Γ. A hybrid's is for the r²SCAN+rVV10 structure, as PBEsol's gap there plus the hybrid's change from it on a coarse mesh. The dielectric-dependent hybrid is PBE0 with its share of exact exchange set to 1 over PBEsol's mean optical permittivity there.", "definitions": "Permittivities are relative and at fixed strain, for one domain with classical ions at 0 K, and have no part from moving walls, hopping defects or carriers. a, b and c are the conventional axes of the ideal perovskite structure, as this cell deforms them. Where it shears them, values along a, b and c are along the three perpendicular directions that lie nearest to them. A mean is a third of the trace. A numerical range is for every force constant being 0.1 eV/Å² stiffer or softer, and a permittivity is given as over a value where a direction that carries a dipole is too flat to resolve. The permittivity between two fields is the change in electric displacement over the change in field, each applied to the relaxed cell. An axis's soft mode is the lowest transverse vibration that gives at least a tenth of the ions' permittivity along it, or else the one that gives most. Where several give about a tenth, a slight change in the forces can change which that is. Even with no strain, a film's plane can split equal vibrations, and so their share. A negative frequency is an imaginary one. A polar distortion is one that allows a polarisation which the ions on their ideal sites wouldn't, and may be only a dopant's off-centring. Shifts are from the nearest ideal sites, less the anions' mean shift. Their polarisation has no part from the electrons, and includes that of the atoms that move around a dopant or vacancy, which isn't ferroelectricity. Space groups hold within 0.012 Å, and coordinations are Hoppe's effective ones. A cell's framework is the bonds of the cations on Hf's sites, up to 1.3 times each one's mean length. The cell counts as its phase while it keeps most of the ideal framework's bonds, gains few others, and keeps roughly its shape, so it may be tilted, distorted, or rebuilt around a dopant.", "known_errors": ["Against measurements, where the first method is judged by marks that were set beforehand. In these checks alone, a cell with any polar distortion counts as having a 1/ε of 0, since none of the measured crystals is ferroelectric.", "1/ε of zirconates, hafnates, scandates and like perovskites at room temperature, in r²SCAN+rVV10, PBEsol and the LDA: 22 values are off by a mean 10%, 13% and 11%, or with signs −2.5%, −8% and −2.3% (mark 20%). That passes.", "1/ε between undoped oxides or their axes, in r²SCAN+rVV10, PBEsol and the LDA: 20 changes are off by 23%, 24% and 26% of their mean size (mark 50%); the sign is right in 20, 20 and 20 of 20 (mark 80%). That passes. Scored again afterwards, with each polar cell's own permittivity: 20 changes are off by 24%, 26% and 26% of their mean size; the sign is right in 20, 19 and 20 of 20.", "Anatase's soft mode under strain, with no measurement on strained rutile, in r²SCAN+rVV10, PBEsol and the LDA: 3 changes are off by 113%, 121% and 62% of their mean size (mark 50%); the sign is right in 3, 3 and 3 of 3 (mark 100%). That misses.", "The permittivity in a field has no check against measurements for such oxides.", "Undoped oxides' soft modes at room temperature, in r²SCAN+rVV10, PBEsol and the LDA: 11 values are off by a mean 17%, 27% and 15%, or with signs −14%, −27% and −9% (mark 15%). That misses.", "Lattice constants from rutile to RuO₂, IrO₂ and SnO₂, in r²SCAN+rVV10, PBEsol and the LDA: 6 changes are off by 10%, 17% and 16% of their mean size (mark 20%); the sign is right in 6, 6 and 6 of 6 (mark 100%). That passes.", "Undoped oxides' lattice constants at room temperature, in r²SCAN+rVV10, PBEsol and the LDA: 12 values are off by a mean 0.2%, 0.3% and 1.2%, or with signs −0.2%, −0.3% and −1.2% (mark 0.5%). That passes.", "Undoped oxides' optical permittivity, which for the first method is PBEsol's on its structure, in r²SCAN+rVV10, PBEsol and the LDA: 7 values are off by a mean 15%, 16% and 15%, or with signs 15%, 16% and 15% (mark 10%). That misses.", "Undoped oxides' gaps, mostly optical ones, in HSE06, the dielectric-dependent hybrid, r²SCAN+rVV10, PBEsol and the LDA: 18 values are off by a mean 8%, 6%, 29%, 42% and 40%, or with signs −2.6%, 3.0%, −29%, −42% and −40% (mark 10%); 11 changes are off by 38%, 20%, 38%, 48% and 43% of their mean size (mark 50%); the sign is right in 10, 11, 10, 9 and 10 of 11 (mark 80%). That passes.", "A ferroelectric cell's permittivity is that of one frozen domain. So a dopant or strain that makes it more polar can lower it here, and yet raise it at room temperature, by bringing the Curie point nearer. No such permittivity has a check against measurements.", "A finer k-mesh moved a soft mode's force constant by up to 0.1 eV/Å² in rutile, anatase and SrTiO₃, which is about 3% of a permittivity of 100, and 30% of one of 1,000. Equivalent axes can differ by as much. Four cases were repeated whole on finer meshes, which moved their gaps by under 1%.", "In the first 63 repeats in Quantum ESPRESSO, with other potentials, PBEsol's 1/ε differed by a median 3%. Soft crystals differed more: KTaO₃'s permittivity was about 330 here and 2,500 there, and BaO's 109 and 75.", "The learned potential slightly favours polar forms. Of the first 135 cells that were searched again from another seed, two ended lower, by 1 and 4 meV per formula unit. "], "static_permittivity_normal_to_the_film": {"r²SCAN+rVV10": 27.0, "PBEsol": 29.9, "LDA": 27.7}, "static_permittivity_along_a_b_c": {"r²SCAN+rVV10": [30.5, 30.5, 32.5], "PBEsol": [32.9, 32.9, 37.1], "LDA": [29.8, 29.8, 33.8]}, "mean_static_permittivity": {"r²SCAN+rVV10": 31.2, "PBEsol": 34.3, "LDA": 31.1}, "principal_static_permittivities": {"r²SCAN+rVV10": [26.7, 33.4, 33.5], "PBEsol": [29.3, 35.3, 38.2], "LDA": [27.2, 31.4, 34.8]}, "optical_permittivity_along_a_b_c": {"PBEsol on the r²SCAN+rVV10 structure": [4.45, 4.45, 4.43], "PBEsol": [4.45, 4.45, 4.43], "LDA": [4.47, 4.47, 4.45]}, "normal to the film": {"static_permittivity's_numerical_range": {"r²SCAN+rVV10": [26.5, 27.5], "PBEsol": [29.2, 30.6], "LDA": [27.1, 28.3]}, "permittivity_between_fields_of_±1_MV_per_cm": {"r²SCAN+rVV10": 26.9, "PBEsol": 29.9, "LDA": 27.7}, "polarisation_gained_in_each_field_uC_per_cm2": {"r²SCAN+rVV10": [2.29, 2.29], "PBEsol": [2.56, 2.56], "LDA": [2.36, 2.36]}, "energy_stored_in_each_field_J_per_cm3": {"r²SCAN+rVV10": [1.15, 1.15], "PBEsol": [1.27, 1.27], "LDA": [1.18, 1.18]}}, "soft_mode_along_a_b_c_per_cm": {"r²SCAN+rVV10": [123, 123, 119], "PBEsol": [120, 120, 111], "LDA": [181, 181, 118]}, "its_share_of_the_ions'_permittivity": {"r²SCAN+rVV10": [0.11, 0.11, 0.25], "PBEsol": [0.11, 0.11, 0.27], "LDA": [0.14, 0.14, 0.24]}, "the_cell's_lowest_and_highest_optical_vibration_per_cm": {"PBEsol": [83, 785]}, "gap_eV": {"r²SCAN+rVV10": 4.58, "PBEsol": 4.03, "LDA": 4.0, "HSE06": 5.65, "dielectric-dependent hybrid": 6.18}, "dielectric-dependent_hybrid's_share_of_exact_exchange": 0.225, "space_group": {"r²SCAN+rVV10": "P2_1/c", "PBEsol": "P2_1/c", "LDA": "P2_1/c"}, "a_b_c_A": {"r²SCAN+rVV10": [4.108, 4.108, 4.113], "PBEsol": [4.102, 4.102, 4.109], "LDA": [4.066, 4.066, 4.073]}, "angles_deg": {"r²SCAN+rVV10": [91.3, 91.3, 91.4], "PBEsol": [91.3, 91.3, 91.4], "LDA": [91.4, 91.4, 91.5]}, "volume_per_formula_unit_A3": {"r²SCAN+rVV10": 69.36, "PBEsol": 69.09, "LDA": 67.28}, "mean_polar_shift_of_Hf_along_a_b_c_A": {"r²SCAN+rVV10": [0.0, 0.0, 0.0], "PBEsol": [0.0, 0.0, 0.0], "LDA": [0.0, 0.0, 0.0]}, "mean_angle_at_the_anions_that_join_octahedra_deg": {"r²SCAN+rVV10": 158.3, "PBEsol": 157.2, "LDA": 156.3}, "as_a_film": {"normal_along_a_b_c": [0.58, 0.58, 0.58], "mean_stress_in_the_plane_GPa": {"r²SCAN+rVV10": 6.0, "PBEsol": 5.5, "LDA": 5.7}, "energy_over_the_stress-free_cell_meV_per_formula_unit": {"r²SCAN+rVV10": 49.5, "PBEsol": 45.1, "LDA": 45.5}}, "what_explains_them_in_r²SCAN+rVV10": {"by_element": {"Sr": {"mean_bond_A": 2.718, "shortest_bond_A": 2.544, "coordination": 8.4, "largest_shift_A": 0.18, "mean_PBEsol_born_charge_along_a_b_c_e": [2.52, 2.52, 2.48]}, "Hf": {"mean_bond_A": 2.092, "shortest_bond_A": 2.086, "coordination": 6.0, "largest_shift_A": 0.0, "mean_PBEsol_born_charge_along_a_b_c_e": [5.72, 5.72, 5.73]}, "O": {"largest_shift_A": 0.4, "mean_PBEsol_born_charge_along_a_b_c_e": [-2.75, -2.75, -2.74]}}, "framework's_bonds": {"ideal": 24, "lost": 0, "new": 0}, "valence_edge": {"over_the_mean_potential_at_the_oxygen_cores_eV": 121.53, "elements'_shares": {"O": 0.94}}, "conduction_edge": {"over_the_mean_potential_at_the_oxygen_cores_eV": 126.11, "elements'_shares": {"Hf": 0.82, "Sr": 0.14}}}, "changes": {"from": "perovskite SrHfO₃, as a (111) film at 0% biaxial strain", "1000 over the static permittivity normal to the film": {"r²SCAN+rVV10": 2.6, "PBEsol": 1.7, "LDA": 1.7, "methods_agree_on_the_sign": "yes"}, "1000 over the mean static permittivity": {"r²SCAN+rVV10": -4.0, "PBEsol": -3.8, "LDA": -3.4, "methods_agree_on_the_sign": "yes"}, "the permittivity between fields of ±1 MV/cm normal to the film": {"r²SCAN+rVV10": -2.2, "PBEsol": -1.5, "LDA": -1.5, "methods_agree_on_the_sign": "yes"}, "the gap, in eV": {"r²SCAN+rVV10": -0.19, "PBEsol": -0.14, "LDA": -0.13, "HSE06": -0.21, "dielectric-dependent hybrid": -0.2, "methods_agree_on_the_sign": "yes"}}, "wholly_in_r²SCAN+rVV10": {"method": "The same structure and force constants, with r²SCAN+rVV10's own optical permittivity and Born charges, from finite fields on a k-mesh of their own. In tests in PBEsol, such meshes made the optical permittivity 2 to 3% too low.", "static_permittivity_along_a_b_c": [29.6, 29.6, 31.5], "optical_permittivity_along_a_b_c": [4.06, 4.06, 4.04]}, "r²SCAN+rVV10_structure": {"cell_A": [[4.058, 4.058, -0.089], [4.157, -4.157, 0.0], [0.099, 0.099, -8.225]], "fractional_positions": {"Sr": "0.9929 0.9711 0.4979; 0.0071 0.0289 0.0021; 0.5071 0.4711 0.5021; 0.4929 0.5289 0.9979", "Hf": "0.0000 0.5000 0.7500; 0.0000 0.5000 0.2500; 0.5000 0.0000 0.7500; 0.5000 0.0000 0.2500", "O": "0.0664 0.5159 0.4990; 0.9336 0.4841 0.0010; 0.2829 0.2830 0.7850; 0.4336 0.0159 0.5010; 0.2832 0.2812 0.2145; 0.5664 0.9841 0.9990; 0.2168 0.7812 0.7855; 0.2171 0.7830 0.2150; 0.7832 0.2188 0.7145; 0.7171 0.7170 0.7150; 0.7829 0.2170 0.2850; 0.7168 0.7188 0.2855"}}, "run_times": ["a search with the learned potential PET-MAD, 2 runs (20 atoms): 61 to 69 s each on 16 vCPUs (AMD EPYC).", "PBEsol relaxation in VASP, 5 runs (20 atoms): 121 to 254 s each on 16 vCPUs (AMD EPYC, Intel Xeon).", "PBEsol forces on displaced atoms in VASP, 5 runs (20 atoms): 451 to 933 s each on 16 vCPUs (AMD EPYC, Intel Xeon).", "r²SCAN+rVV10 relaxation in VASP, 2 runs (20 atoms): 656 to 967 s each on 16 vCPUs (AMD EPYC).", "PBEsol permittivity and Born charges by perturbation theory in VASP, 3 runs (20 atoms): 515 to 611 s each on 16 vCPUs (AMD EPYC).", "r²SCAN+rVV10 forces on displaced atoms in VASP, 4 runs (20 atoms): 642 to 811 s each on 16 vCPUs (AMD EPYC).", "r²SCAN+rVV10 relaxation under constant forces in VASP (20 atoms): 836 s on 16 vCPUs (AMD EPYC).", "r²SCAN+rVV10 levels on a fine mesh in VASP (20 atoms): 385 s on 16 vCPUs (AMD EPYC).", "PBEsol relaxation under constant forces in VASP (20 atoms): 176 s on 16 vCPUs (AMD EPYC).", "PBEsol levels on a fine mesh in VASP, 3 runs (20 atoms): 202 to 278 s each on 16 vCPUs (AMD EPYC).", "LDA relaxation in VASP, 2 runs (20 atoms): 148 to 301 s each on 16 vCPUs (AMD EPYC).", "LDA forces on displaced atoms in VASP, 6 runs (20 atoms): 120 to 650 s each on 16 vCPUs (AMD EPYC).", "LDA permittivity and Born charges by perturbation theory in VASP (20 atoms): 510 s on 16 vCPUs (AMD EPYC).", "LDA relaxation under constant forces in VASP (20 atoms): 284 s on 16 vCPUs (AMD EPYC).", "LDA levels on a fine mesh in VASP (20 atoms): 214 s on 16 vCPUs (AMD EPYC).", "HSE06 single point in VASP, 2 runs (20 atoms): 498 to 683 s each on 32 vCPUs (AMD EPYC, Intel Xeon).", "dielectric-dependent hybrid single point in VASP (20 atoms): 579 s on 32 vCPUs (AMD EPYC).", "r²SCAN+rVV10 permittivity and Born charges in finite fields in VASP (20 atoms): 1,648 s on 32 vCPUs (AMD EPYC)."]}